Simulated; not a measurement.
{"formula": "DyPdBi", "space_group": "F-43m", "property": "lattice thermal conductivity", "of": {"temperature_K": 300}, "method": {"name": "the phonons' Boltzmann equation with three-phonon, four-phonon and isotope scattering but none by electrons, and wave-like tunnelling between branches, on forces from r²SCAN", "program": "Our DFT code, phono3py 4.13 and FourPhonon 1.3, with our own scripts for the force constants", "known_error": "In our test of r²SCAN near 300 K on 44 crystals that are bonded in three dimensions, it lay typically 13% above single crystals' measured values and 50% above polycrystals', and one in ten was off by a factor of 2. None of those was a metal or a magnet, or held hydrogen."}, "notes": ["The crystal is taken as perfectly ordered, and any mixing of its elements on one kind of site, as in a solid solution, would usually lower the conductivity, and greatly if their masses differ widely.", "The conductivity is a mean over directions, for the perfect lattice as it is at 0 K, whether or not that survives to this temperature.", "The force constants were fitted to the forces in 78 randomly displaced supercells, without the long-range forces of Born charges, which need a gap.", "In r²SCAN the crystal has no gap, or one of under 0.1 eV. Heat that electrons carry, which is most of a good metal's, is left out, and so is their scattering of phonons. In our test, InAs, InSb and black phosphorus, whose calculated gaps are under 0.1 eV, came within 13% of their measured conductivities. Cu, TiC and θ-TaN came within 15% of the lattice's part in published calculations that have that scattering, but W was 4 times as high. Al was about 2 to 3.5 times as high as published even without it. TiN, HfN, TaC and NbC, which were checked for their high values, were 4 to 9 times as high as published lattice parts.", "The strongest bonds set the cubic forces' share, which says little of a loosely held atom.", "The carriers' medians are weighted by the heat that each mode carries, and that of the free path needn't be the product of the other two. These medians follow whichever modes still carry the heat, so more scattering can raise them.", "Branches are counted from the lowest at each wavevector.", "The phonons' mesh has 4,913 wavevectors, and a listed mode's share of the heat is that of all its equivalent wavevectors together. The modes nearest Γ also stand for the longer waves that the mesh misses, so their shares, and those of the lowest frequencies, depend on the mesh.", "The grains' walls are taken to scatter every phonon.", "The 4f levels of Dy, which scatter phonons and hold heat in a real crystal, are left out.", "The heat capacity and the diffusivity too are the vibrations' alone.", "The supercells' electrons are smeared by 0.2 eV, which weakens any anomaly that comes from the Fermi surface.", "Wavevectors q are in the reciprocal axes of the conventional cell.", "The vibrations are calculated without spin–orbit coupling, which can shift them with such heavy atoms.", "Our tests of these vibrations against measurement had no crystal with a partly filled 4f shell in the core.", "The remaining notes are on the crystal's structure and ground state.", "Dy is calculated as trivalent, with its 4f electrons held in the core, so their moment and levels are left out. Its PAW file is pslibrary's, regenerated with an added f projector that was set by agreement with VASP.", "Without spin–orbit coupling, the gap in r²SCAN of a compound of Pb, Bi or Po can be far wider than the real one, as it is in PbTe and Bi₂Te₃.", "The ground state's values with spin–orbit coupling are our DFT code's without it, plus the changes that VASP finds in r²SCAN, since our DFT code can't add it with our PAW files that hold 4f electrons in the core."], "values": {"conductivity_W_per_m_K": 7.1, "isotopically_pure_conductivity_W_per_m_K": 7.2, "conductivity_in_100_nm_grains_W_per_m_K": 4.5, "frequency_below_which_heat_is_carried_in_100_nm_grains_cm-1": {"50%": 67, "90%": 114}, "percent_of_heat_by_the_lowest_three_branches_in_100_nm_grains": 74, "lattice_thermal_diffusivity_mm2_per_s": 4.3, "isochoric_heat_capacity_MJ_per_m3_K": 1.64, "heat_carriers": {"median_free_path_nm": 35, "median_speed_km_per_s": 1.8, "median_lifetime_ps": 15, "percent_of_heat_capacity_that_carries_half_the_heat": 2.6}, "frequency_below_which_heat_is_carried_cm-1": {"50%": 54, "90%": 109}, "percent_of_heat_by_frequency_cm-1": {"0 to 20": 21, "20 to 40": 19, "40 to 60": 17, "60 to 80": 16, "80 to 100": 14, "100 to 120": 10, "over 120": 4}, "percent_of_heat_by_branch": {"1": 23, "2": 23, "3": 35, "4": 6, "5": 3, "6": 8, "7 to 9": 1}, "modes_that_carry_the_most_heat": [{"branch": 3, "at": "q = (1/17, 1/17, 1/17)", "equivalent_wavevectors": 8, "frequency_cm-1": 19, "speed_km_per_s": 3.7, "lifetime_ps": 150, "percent_of_heat": 4.7}, {"branch": 3, "at": "q = (2/17, 0, 0)", "equivalent_wavevectors": 6, "frequency_cm-1": 21, "speed_km_per_s": 3.6, "lifetime_ps": 160, "percent_of_heat": 3.3}, {"branch": 1, "at": "q = (2/17, 0, 0)", "equivalent_wavevectors": 6, "frequency_cm-1": 12, "speed_km_per_s": 2.0, "lifetime_ps": 510, "percent_of_heat": 3.2}, {"branch": 2, "at": "q = (2/17, 0, 0)", "equivalent_wavevectors": 6, "frequency_cm-1": 12, "speed_km_per_s": 2.0, "lifetime_ps": 510, "percent_of_heat": 3.2}, {"branch": 3, "at": "q = (3/17, 1/17, 1/17)", "equivalent_wavevectors": 24, "frequency_cm-1": 35, "speed_km_per_s": 3.5, "lifetime_ps": 40, "percent_of_heat": 2.4}, {"branch": 3, "at": "q = (2/17, 2/17, 0)", "equivalent_wavevectors": 12, "frequency_cm-1": 30, "speed_km_per_s": 3.5, "lifetime_ps": 61, "percent_of_heat": 2.1}, {"branch": 1, "at": "q = (1/17, 1/17, 1/17)", "equivalent_wavevectors": 8, "frequency_cm-1": 10, "speed_km_per_s": 1.9, "lifetime_ps": 200, "percent_of_heat": 1.7}, {"branch": 2, "at": "q = (1/17, 1/17, 1/17)", "equivalent_wavevectors": 8, "frequency_cm-1": 10, "speed_km_per_s": 1.9, "lifetime_ps": 200, "percent_of_heat": 1.7}], "heat_capacity_weighted_anharmonic_linewidth_percent_of_frequency": 0.78, "cubic_forces_at_classical_thermal_displacements_percent_of_harmonic": 17, "four_phonon_percent_of_heat_carrying_phonons_scattering": 8, "tunnelling_percent_of_conductivity": 0}, "structure": {"cell": {"a": 6.668}, "sites": [["Dy", "4a", 0, 0, 0], ["Pd", "4c", 0.25, 0.25, 0.25], ["Bi", "4b", 0.5, 0.5, 0.5]], "relaxed_in": "r²SCAN", "starting_structure": "a calculated one from the Materials Project"}, "ground_state": {"method": "r²SCAN", "program": "our DFT code", "energy_above_hull_meV_per_atom": 0, "magnetic_order_without_4f_moments": "none"}, "repeats": [{"of": "the phonons' Boltzmann equation", "report": ["Lattice thermal conductivity at 300 K: 7.05 W/(m K), as a mean over directions. phono3py solved the phonons' Boltzmann equation with three-phonon and isotope scattering, and FourPhonon's rates of four-phonon scattering. The force constants were fitted to the forces of VASP's r²SCAN in 78 randomly displaced supercells, without the long-range forces of Born charges, which need a gap. VASP repeated the displaced supercells, on our DFT code's structure, and its restoring forces differ by 0.3%. The whole fit was made again, to its forces alone.", "In r²SCAN the crystal has no gap, or one of under 0.1 eV. Heat that electrons carry, which is most of a good metal's, is left out, and so is their scattering of phonons. In our test, InAs, InSb and black phosphorus, whose calculated gaps are under 0.1 eV, came within 13% of their measured conductivities. Cu, TiC and θ-TaN came within 15% of the lattice's part in published calculations that have that scattering, but W was 4 times as high. Al was about 2 to 3.5 times as high as published even without it. TiN, HfN, TaC and NbC, which were checked for their high values, were 4 to 9 times as high as published lattice parts.", "The heat capacity is 1.64 MJ/(m³ K). In displacements as large as classical thermal motion's, the cubic forces are 17% of the harmonic ones. The strongest bonds set that figure, which says little of a loosely held atom. Over all the modes, most of which carry little heat, the phonons' widths are on average 0.8% of their frequencies. Four-phonon collisions make 8% of the scattering of those that carry the heat.", "Half of the heat is carried by phonons below 54 cm⁻¹, and nine tenths below 108, in a spectrum that reaches 147. Half is carried by free paths of over 34 nm, in modes that hold 2.6% of the heat capacity. Half is carried by phonons that are faster than 1.8 km/s, and half by those that live longer than 15 ps. These medians follow whichever modes still carry the heat, so more scattering can raise them.", "It would be 11% higher without four-phonon scattering, 1% higher with one isotope of each element, and 3% lower by relaxation times, which treat every collision as resisting the flow. Tunnelling between modes gives 1% of it, or 0.04 W/(m K), which is left out of the shares of the heat above. Our own correction for the longest sound waves, which phono3py's mesh samples poorly, gives 8% of it. In grains of 100 nm, whose walls scatter every phonon, it is 4.42 W/(m K), or 63% as much.", "The 4f levels of Dy, which scatter phonons in a real crystal, are left out.", "The f projector that our DFT code uses for Dy was set by agreement with VASP, so the two codes aren't wholly independent here.", "Any Born charges are our DFT code's, and the same programs solved the Boltzmann equation for both."], "run_times": {"this_calculation": ["phono3py and FourPhonon, phonon Boltzmann transport with three-phonon scattering and randomly sampled four-phonon processes, after a fit of force constants to given forces (3 atoms, 4,913 three-phonon q-points): 87 s on 16 vCPUs (AMD EPYC)."]}}], "notes_on_the_results": {"notes": ["The conductivity would be 11% higher without four-phonon scattering, and 3% lower in the relaxation-time approximation.", "Our own correction for the longest sound waves, which phono3py's mesh samples poorly, gives 9% of the conductivity.", "By the fitted force constants, the lowest optical mode at Γ is 118 cm⁻¹, with 52% of its kinetic energy on Bi and 44% on Dy; and the lowest mode of the waves that double the cell, at L, is 63 cm⁻¹, moving the atoms mostly across the wavevector, with 37% of its kinetic energy on Bi, 35% on Pd and 28% on Dy. A mode can be low because its atoms are heavy, so these shares needn't show which atom is held most loosely.", "A separate calculation of its harmonic spectrum, by frozen waves, found no imaginary mode at its own wavevectors."]}, "run_times": {"this_property": ["Our DFT code, r²SCAN single point, 76 runs: from 15 s (24 atoms, 3×3×3 k-mesh) to 58 s (30 atoms, 80 k-points) on 16 vCPUs (AMD EPYC), summing to 31 min.", "Our DFT code, r²SCAN single point, 6 runs (18 atoms, 36 k-points): 33 to 44 s each on 4 vCPUs (AMD EPYC), summing to 3.8 min.", "phono3py and FourPhonon, phonon Boltzmann transport with three-phonon scattering and randomly sampled four-phonon processes, after a fit of force constants to given forces (3 atoms, 4,913 three-phonon q-points): 1.7 min on 16 vCPUs (AMD EPYC)."]}}